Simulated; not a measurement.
{"formula": "KAs", "space_group": "P2_12_12_1", "property": "effective masses", "method": {"name": "r²SCAN+rVV10 without spin–orbit coupling or phonons, as the bare bands' conductivity masses, averaged over each edge's carriers at 300 K", "program": "The DFT code and BoltzTraP2 26.3.1", "known_error": "In our tests against HSE06 with spin–orbit coupling, r²SCAN's mean masses were 8% off for the electrons of 12 semiconductors and 13% off for the holes of nine, which were mostly too light."}, "notes": ["A carrier's mass is the harmonic mean over directions.", "The distance to the next band is the least at one k-point, among the states within 0.1 eV of the edge."], "caution": "The crystal's structure or ground state is in some doubt; see the notes after the results.", "values": {"electron_mass_mₑ": 0.52, "electron_masses_by_direction_mₑ": {"along a": 0.27, "along c": 0.71, "along b": 1.5}, "electron_density_of_states_mass_mₑ": 0.62, "effective_density_of_conduction_states_at_300_K_per_cm3": 1.2e+19, "conduction_bottom_at": "Γ", "distance_to_the_next_conduction_band_eV": 0.41, "hole_mass_mₑ": 1.0, "hole_masses_by_direction_mₑ": {"along a": 0.45, "along c": 2.5, "along b": 3.9}, "hole_density_of_states_mass_mₑ": 1.7, "effective_density_of_valence_states_at_300_K_per_cm3": 5.3e+19, "valence_top_at": "Γ", "distance_to_the_next_valence_band_eV": 0.02}, "structure": {"cell": {"a": 6.398, "b": 6.62, "c": 11.515}, "sites": [["K", "4a", 0.0962, 0.1072, 0.4172], ["K", "4a", 0.1714, 0.343, 0.7838], ["As", "4a", 0.0914, 0.5633, 0.5315], ["As", "4a", 0.1726, 0.1777, 0.1142]], "relaxed_in": "r²SCAN+rVV10", "starting_structure": "a measured one from the Crystallography Open Database"}, "ground_state": {"method": "r²SCAN+rVV10", "program": "dft", "energy_above_hull_meV_per_atom": 0, "magnetic_order": "none"}, "notes_on_the_results": {"notes": ["The remaining notes are on the crystal's structure and ground state.", "At its size, the gap in r²SCAN+rVV10 is typically 20 to 40% too narrow, by our tests, and can be under half the real one."]}, "run_times": {"this_property": ["r²SCAN+rVV10 single point with band energies, 6 runs (16 atoms, 48 k-points): from 21 s (bands at 30 k-points) to 90 s (bands at 320 k-points) on 16 vCPUs, summing to 4.9 min.", "BoltzTraP2, band interpolation and Boltzmann transport (16 atoms, 6 bands, 538 irreducible k-points): 7 s on 4 vCPUs (AMD EPYC).", "Together these used 78 vCPU-minutes."]}}